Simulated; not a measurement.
{"formula": "Pd2CuAu2", "space_group": "C2/m", "property": "orbital make-up of the electronic states", "method": {"name": "r²SCAN, with Löwdin's projections of the states", "program": "our DFT code", "known_error": "In our tests on 61 crystals, our DFT code and VASP agreed within 0.05 eV on a centre and 1 point on a share nine times in ten, but another choice of orbitals often changes a share by 10 to 60% of itself, and typically moves a centre by 0.1 eV, or by 0.3 for an early metal's d and 0.7 for a metal's p."}, "notes": ["Our DFT code projects the states on free atoms' orbitals, made orthogonal by Löwdin's method, and our own script averages over energy, so counts and shares are approximate.", "A shell's centre is the mean energy of the middle 80% of its filled states, over all its element's atoms, and its marks are the means around their 10% and 90% points. Its count includes its share of the bonds, so a formally empty shell has one too.", "Energies are from the Fermi level, and states are counted down to −12 eV. A shell may have gaps between its marks, so its centre is a mean and needn't be a level. Weight in a distant band can pull a mark far out, and the centre too.", "Densities of states are of both spins, and are converged to about 5%, except beside narrow peaks and in dips. Those at the Fermi level are averaged over about 0.1 eV, so beside a steep edge they take in its tail.", "The rest of the states lies in shells that aren't named, such as most elements' outer s, or in no orbital, as between the atoms. Most metals' empty p shells aren't projected on, so their neighbours' counts and shares take in part of that weight.", "These states are calculated without spin–orbit coupling, which would split Au 5d."], "structure": {"cell": {"a": 8.855, "b": 3.878, "c": 8.935, "beta": 90.45}, "sites": [["Pd", "4i", 0.0523, 0, 0.3458], ["Pd", "4i", 0.1529, 0, 0.0514], ["Cu", "4i", 0.2515, 0, 0.7537], ["Au", "4i", 0.3486, 0, 0.4472], ["Au", "4i", 0.4485, 0, 0.1508]], "relaxed_in": "r²SCAN", "starting_structure": "a calculated one from the Alexandria database"}, "values": {"filled_shells": {"Pd 4d": {"electrons_per_atom": 9.4, "centre_eV": -2.28, "lower_mark_eV": -4.9, "upper_mark_eV": -0.6}, "Cu 3d": {"electrons_per_atom": 9.8, "centre_eV": -2.06, "lower_mark_eV": -3.6, "upper_mark_eV": -1.0}, "Au 5d": {"electrons_per_atom": 9.7, "centre_eV": -4.26, "lower_mark_eV": -5.9, "upper_mark_eV": -1.6}}, "states_at_the_fermi_level_per_eV_per_atom": 0.33, "mean_states_per_eV_per_atom_in_ranges_from_the_fermi_level": {"−1.5 to 0 eV": 1.49, "−0.3 to 0 eV": 0.36, "0 to 0.3 eV": 0.31, "0 to 1.5 eV": 0.28}, "shares_at_the_fermi_level_percent": {"Pd 4d": 46, "Au 5d": 13, "Cu 3d": 5, "the rest": 36}, "states_at_the_fermi_level_per_eV_per_atom_of_its_element": {"Pd 4d": 0.38, "Cu 3d": 0.086, "Au 5d": 0.11}}, "ground_state": {"method": "r²SCAN", "program": "our DFT code", "energy_above_hull_meV_per_atom": 28, "magnetic_order": "none"}, "notes_on_the_results": {"notes": ["Within 1.5 eV of the Fermi level the density of states, per eV and atom and averaged over about 0.1 eV, is highest (2.16) at −1.10 eV. Within 1.5 eV of the Fermi level it is lowest (0.26) at +1.25 eV."]}, "run_times": {"this_property": ["Our DFT code, r²SCAN single point with density of states (10 atoms, 400 k-points, 2,888-point k-mesh for the density of states): 62 s on 16 vCPUs (AMD EPYC)."]}}